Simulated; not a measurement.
{"formula": "SnGe2Se3", "space_group": "P2_1/m", "property": "Bader charges", "method": {"name": "r²SCAN+rVV10, with Bader's analysis of the density", "program": "our DFT code", "known_error": "In our tests on over 100 crystals, our DFT code's and VASP's mean charges of an element differed by 0.01 e in the median, and by about 0.3 e at most, in perchlorates, where our DFT code's match a calculation with all the electrons."}, "notes": ["Sites are numbered by element in the order of the structure's list, and are given only where an element's atoms differ by 0.05 e or more.", "A Bader charge is not an oxidation state: in a salt it's usually smaller, and in an alloy it also counts how the atoms share the space.", "Our own script averages the atoms' charges, and gives any maximum of the density on a bond between two like atoms of a non-metal or metalloid to those atoms.", "The values leave out spin–orbit coupling."], "caution": "The crystal's structure or ground state is in some doubt; see the notes after the results.", "values": {"mean_charges_e": {"Sn": 0.87, "Ge": 0.61, "Se": -0.69}, "charges_of_unlike_sites_e": {"Ge1": 0.63, "Ge2": 0.58, "Se1": -0.71, "Se2": -0.65, "Se3": -0.72}, "mean_basin_volumes_Å3": {"Sn": 22.9, "Ge": 19.6, "Se": 29.9}}, "structure": {"cell": {"a": 6, "b": 3.886, "c": 13.131, "beta": 96.93}, "sites": [["Sn", "2e", 0.015, 0.25, 0.2469], ["Ge", "2e", 0.5082, 0.25, 0.9146], ["Ge", "2e", 0.8414, 0.25, 0.5768], ["Se", "2e", 0.0838, 0.25, 0.8946], ["Se", "2e", 0.2548, 0.25, 0.5499], ["Se", "2e", 0.4578, 0.25, 0.2115]], "relaxed_in": "r²SCAN+rVV10", "starting_structure": "a calculated one from the Alexandria database"}, "ground_state": {"method": "r²SCAN+rVV10", "program": "our DFT code", "energy_above_hull_meV_per_atom": 43, "magnetic_order": "none"}, "notes_on_the_results": {"notes": ["The remaining notes are on the crystal's structure and ground state.", "In r²SCAN+rVV10, a gap as narrow as this crystal's is often half the real one, or less."]}, "run_times": {"this_property": ["Our DFT code, r²SCAN+rVV10 single point with Bader charges (12 atoms, 140 k-points): 15 s on 16 vCPUs (AMD EPYC)."]}}